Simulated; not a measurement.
{"formula": "SrMg3Zn", "space_group": "P2_1/m", "property": "optical response and colour of a metal", "method": {"name": "r²SCAN", "program": "dft", "known_error": "In our tests on 21 metals, its reflectance near 633 nm missed the measured one by 4 percentage points in the median, but by 19 to 28 in copper, TiN and AuAl₂, and in an earlier test by 38 in VN."}, "notes": ["The spectrum is that of independent particles, without local fields or spin–orbit coupling. The free electrons' damping isn't calculated, but taken as 0.1 eV. The transitions between bands are smeared by 0.1 eV, and their lifetimes, which would smooth peaks and dips, are left out.", "A reflectance is a flat surface's at normal incidence, and the colour is that of its mirror reflection in daylight. They and ε are means over polarisations. The film is free-standing and has that mean ε, and the sunlight is AM1.5G. The sphere is far smaller than the wavelength, and a value for a range is a mean over photon energy.", "The lowest plasmon is taken as the first energy at which ε₁ rises through zero with an ε₂ under 2, or under 5 if that zero is sharp. The strongest peak of energy loss can lie far higher. Over 8 eV ε₁ often grazes zero, so the plasmon can be many eV wide, and another zero could have counted. Its energy hasn't been tested against measurement."], "structure": {"cell": {"a": 6.059, "b": 6.112, "c": 7.583, "beta": 113.09}, "sites": [["Sr", "2e", 0.2033, 0.25, 0.1348], ["Mg", "2e", 0.6626, 0.25, 0.6137], ["Mg", "4f", 0.2217, 0.0061, 0.6925], ["Zn", "2e", 0.616, 0.25, 0.9636]], "relaxed_in": "r²SCAN", "starting_structure": "a calculated one from the Alexandria database"}, "values": {"unscreened_plasma_energy_of_free_electrons_eV": 4.01, "least_unscreened_plasma_energy_over_polarisations_eV": 3.54, "polarisation_of_plasmon_and_onset": "in the direction in which the crystal conducts best", "lowest_plasmon_eV": 10.29, "interband_onset_eV": null, "reflectance_percent": {"450 nm": 73, "550 nm": 74, "633 nm": 75, "650 nm": 75}, "permittivity_at_633_nm": {"ε1": -18, "ε2": 16}, "interband_ε2": {"0.5 eV": 106, "0.75 eV": 73, "1 eV": 49, "1.25 eV": 32, "1.5 eV": 27, "2 eV": 15, "3 eV": 5.9, "5 eV": 1.5}, "plasmonic_quality_−ε1/ε2_at_633_nm": 1.1, "colour_CIELAB": {"L*": 89, "a*": 0, "b*": 1, "C*": 1}, "sunlight_absorbed_by_an_opaque_piece_percent": 25, "daylight_through_a_10_nm_film_percent": 27, "width_of_hyperbolic_range_eV": 0.0, "absorption_of_a_small_sphere_in_water_um2_per_um3": {"400 to 700 nm": 16, "700 to 1350 nm": 3.5}, "mean_interband_ε2_from_800_to_2500_nm": 53}, "ground_state": {"method": "r²SCAN", "program": "dft", "energy_above_hull_meV_per_atom": 44, "magnetic_order": "none"}, "notes_on_the_results": {"notes": ["The free electrons' plasma energy is 4.01 eV (4.4 nearly perpendicular to the ab plane, 4.1 along b and 3.5 at 6° from a). The plasmon is given for light polarised in the direction in which the crystal conducts best. With the transitions between bands, the lowest plasmon lies at 10.29 eV, where that polarisation's ε₁ rises through zero and ε₂, with the free electrons' part, is 0.25.", "For light polarised in the direction in which the crystal conducts best, the ε₂ of the transitions between bands is already over 1 at 0.3 eV, the lowest energy that is looked at, so no onset is given. A clear window, in which it stays under 1 just above the plasmon, is looked for only where the plasmon lies under 5 eV.", "At 633 nm, depending on the polarisation, the reflectance runs from 73 to 79%, a contrast of 6 points.", "Between 0.5 and 5 eV, a small sphere of it in water absorbs with its most prominent peak at 4.96 eV, where its cross-section for each volume is 314 μm² per μm³ and ε is −3.2 + 1.3i for the polarisation that absorbs most. The sphere's plasmon needs ε₁ near −3.5 and a small ε₂."]}, "run_times": {"this_property": ["r²SCAN single point with independent-particle optics (10 atoms, 252 k-points, 136 bands, k·p interpolation between the k-points): 46 s on 16 vCPUs (AMD EPYC)."]}}